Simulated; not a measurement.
{"formula": "Mn6Co5Ir", "space_group": "Immm", "property": "a calculation that gave no result", "of": {"calculation": "magnetocrystalline anisotropy", "settings": {"functional": "r2SCAN", "self-consistent": false}}, "method": {"name": "magnetocrystalline anisotropy, for the crystal as relaxed in r²SCAN", "program": "dft"}, "notes": ["The remaining notes are on the crystal's structure and ground state.", "r²SCAN puts the magnetic metals Cr, Fe and Co too low in energy beside many of their compounds, so one that has been made can seem unstable, most of all where that element is among its competing phases.", "r²SCAN can give a metal moments that are too large, or that the real one lacks, and can choose the wrong order.", "r²SCAN's large moments on Mn made several metals' volumes over 5% too large in our tests."], "structure": {"cell": {"a": 4.073, "b": 5.76, "c": 12.207}, "sites": [["Mn", "4g", 0, 0.2391, 0], ["Mn", "8l", 0, 0.255, 0.3295], ["Co", "2b", 0, 0.5, 0.5], ["Co", "4i", 0, 0, 0.1673], ["Co", "4j", 0.5, 0, 0.3349], ["Ir", "2c", 0.5, 0.5, 0]], "relaxed_in": "r²SCAN", "starting_structure": "a calculated one from the Alexandria database"}, "ground_state": {"method": "r²SCAN", "program": "dft", "energy_above_hull_meV_per_atom": 64, "magnetic_order": "ferromagnetic"}, "notes_on_the_results": {"notes": ["The anisotropy is not settled, since the spins' response to spin–orbit coupling comes out unstable. An unstable response may be the method's fault, or the calculated collinear order may be no minimum."]}, "run_times": {"this_calculation": ["r²SCAN single point with force-theorem magnetic anisotropy, stopped by an error, 3 runs (12 atoms, 243 k-points, spin-polarised): 59 s to 2.7 min each on 16 vCPUs (Intel Xeon), summing to 4.8 min."]}}